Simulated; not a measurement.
{"material": "amorphous SiO₂/largely crystalline HfO₂ with an oxide layer of 50% Ca and 50% Sn", "family": "dipole layers between amorphous silica and largely crystalline hafnia", "design": {"dopant": "Sn", "codopant": "Ca", "share": 50}, "added_cations_1e14_per_cm2": {"Ca": 3.63, "Sn": 3.63}, "method": "Learned potentials made this structure. NEP89 quenched the two films, and PET-MAD relaxed them, and then, with every mass set to 25 u, melted the middle of the stack at 5000 K, held it at 3200 K for 4.5 ps, cooled it to 1400 K in 9 ps and then to 100 K, and relaxed it. r²SCAN at 500 eV (PAW, Γ point, dipole correction) then relaxed it for up to 12 steps, towards 0.12 eV/Å. Atoms tagged 0 stayed where the potentials put them, and those tagged 2 moved as one body. The undoped stacks' and crystalline oxides' values were calculated beforehand in the DFT code, with the same PAW files. A threshold shift is the vacuum step of a blank, which is the same stack with a layer of HfO₂, less this stack's.", "check_against_measurements": "This method missed its check: for six elements, differences between mean shifts were 0.32 V off, where 0.25 was allowed and predicting no change gives 0.44. That supports a large change's direction, and not its size. The other quantities are unchecked. No measured shift was compared for Ca. No measured shift was compared for Sn.", "limits": "There is no silicon channel, gate metal or fixed charge, and the layer was put at the interface by hand. The potentials have no explicit long-range electrostatics. PET-MAD's energies favour large dipoles more than r²SCAN's do, so it probably exaggerates differences between layers. The slab's free faces can set its gap. The melt's height is fixed by an assumed volume for each oxide, which the added thickness mostly repeats.", "note": "This is one small glass. Its step scatters from glass to glass by 0.6 to 1.2 V, depending on the layer, so only the mean of many is a prediction. A state's shares are as the DFT code divides it among the atoms, and another division would give other shares.", "zero_of_the_shifts": "The blank only adds HfO₂ to HfO₂, which should shift nothing, yet its vacuum step lies 0.26 ± 0.05 V from that of the stack with no layer, for an unknown cause. So the zero of these shifts is unsure by about that much, and those from the blank were mostly more negative than the measured ones.", "threshold_shift_of_all_cells_V": {"mean": -0.522, "standard_error": 0.074, "cells": 123, "mean_from_the_stack_with_no_layer": -0.273}, "r2SCAN": {"vacuum_step_hafnia_less_silica_eV": -1.194, "slab_gap_eV": 2.789, "highest_filled_state_shares": {"Si": 0.04, "O": 0.95, "Hf": 0.0, "Ca": 0.01, "Sn": 0.0}, "lowest_empty_state_shares": {"Si": 0.03, "O": 0.59, "Hf": 0.06, "Ca": 0.02, "Sn": 0.29}, "threshold_shift_V": -0.411, "largest_force_left_eV_per_angstrom": 0.096, "dopants": {"Ca": {"effective_coordination_number": 4.51, "oxygen_bond_angstrom": 2.363, "share_of_its_oxygens_on_Si": 0.65, "share_of_its_oxygens_on_Hf": 0.35}, "Sn": {"effective_coordination_number": 4.92, "oxygen_bond_angstrom": 2.041, "share_of_its_oxygens_on_Si": 0.26, "share_of_its_oxygens_on_Hf": 0.68}}, "Si_O_Si_bridges": 41, "oxygens_on_one_Si": 14, "O_O_bonds": 0}, "structure_from_the_learned_potentials": {"cell_angstrom": [10.5, 10.5, 29.0], "elements": "Si Si O O Si O O Si O Si Si Si O O O O Si Si O O O O Si O O O O O Si O Si O O O O O Si O Si O Si O O O O O O O O O Si O Si Si Si Si O Si O O O O O Si Si O O O O O O Si O Hf O Hf O O O O O O O O O Hf O Hf Hf O O O O O O Hf Hf O Hf Hf O O O O O O Hf Hf O Hf Hf Hf O O Hf O Hf O O Hf O Hf O O Hf Hf O Hf O O O O O O Hf O O O O Hf O Hf O O O Ca O O O Sn Sn Sn O Ca O Sn O Ca Ca O O O O O", "tags": "01100001000110100010110101011010010101101011100000010111000111101101010122212111112121121221121211112112222111212221222222221211222111221122111111111111111111111111", "positions_angstrom": [[4.136, 7.156, 6.307], [6.191, 0.486, 13.162], [7.77, 2.826, 11.118], [8.192, 3.64, 8.626], [0.783, 10.255, 5.959], [3.46, 0.611, 8.992], [5.888, 6.121, 8.526], [4.223, 6.217, 11.735], [10.328, 5.417, 7.904], [1.398, 2.364, 6.453], [1.23, 7.497, 5.878], [3.159, 0.099, 13.148], [7.713, 2.27, 15.466], [1.045, 3.868, 6.029], [2.797, 2.764, 10.26], [9.166, 0.664, 8.824], [3.33, 0.616, 7.384], [4.938, 7.411, 8.923], [9.012, 6.16, 15.169], [4.761, 0.127, 6.845], [8.921, 5.106, 10.746], [2.294, 9.296, 13.438], [5.347, 4.935, 7.504], [2.987, 3.457, 15.488], [4.253, 4.158, 8.413], [2.656, 1.494, 13.792], [7.31, 9.97, 7.06], [1.421, 6.713, 9.755], [9.152, 6.697, 11.021], [4.71, 5.647, 6.188], [8.749, 3.655, 10.14], [0.608, 2.029, 7.834], [0.932, 1.259, 5.324], [1.072, 0.677, 10.064], [3.703, 7.352, 7.866], [4.34, 4.772, 11.026], [5.804, 9.42, 7.129], [6.545, 0.398, 11.533], [6.457, 2.274, 16.42], [8.168, 1.87, 6.679], [10.465, 1.542, 9.228], [9.794, 10.191, 6.556], [3.734, 7.351, 16.338], [6.026, 2.143, 13.027], [2.645, 6.45, 12.167], [0.265, 6.257, 5.435], [1.03, 7.616, 7.508], [5.348, 8.243, 6.061], [2.071, 10.156, 6.978], [5.714, 8.797, 8.632], [7.937, 3.423, 7.052], [10.132, 2.812, 10.146], [8.584, 0.428, 7.303], [2.632, 1.153, 10.253], [4.175, 3.597, 9.95], [1.212, 5.877, 12.701], [6.418, 3.913, 6.875], [10.377, 4.962, 6.342], [2.784, 7.264, 5.451], [4.444, 7.338, 10.503], [0.05, 6.727, 11.961], [0.421, 4.335, 15.741], [5.322, 1.076, 16.243], [0.256, 6.779, 8.673], [6.417, 2.043, 11.4], [8.008, 7.378, 11.849], [2.973, 2.084, 6.755], [9.462, 7.359, 9.531], [0.846, 8.879, 5.108], [1.136, 6.395, 14.246], [8.918, 4.305, 6.097], [0.138, 5.915, 15.459], [3.482, 0.34, 23.828], [10.102, 7.337, 22.364], [5.968, 2.088, 22.064], [8.281, 5.606, 19.88], [5.966, 5.587, 22.071], [6.405, 7.145, 16.058], [7.415, 10.322, 14.049], [7.267, 3.777, 19.915], [4.365, 5.452, 18.129], [4.41, 7.436, 19.841], [0.717, 9.086, 22.072], [1.941, 7.365, 20.049], [0.715, 5.588, 22.077], [0.444, 7.259, 18.566], [0.495, 7.093, 16.504], [2.189, 2.088, 23.456], [5.616, 0.278, 18.593], [8.731, 3.836, 23.833], [8.692, 2.093, 21.868], [9.779, 7.274, 20.263], [9.748, 0.283, 19.939], [3.444, 2.095, 21.872], [6.905, 2.021, 18.018], [10.102, 3.838, 22.361], [3.016, 2.188, 19.853], [5.354, 2.519, 10.282], [0.475, 3.912, 18.551], [8.457, 1.978, 19.709], [5.967, 9.087, 22.069], [5.762, 3.727, 16.472], [9.735, 2.239, 18.171], [3.443, 9.086, 21.875], [3.48, 3.837, 23.83], [8.689, 5.586, 21.876], [2.188, 5.586, 23.461], [2.902, 9.16, 19.753], [1.245, 9.085, 18.306], [8.14, 8.883, 19.757], [2.188, 9.086, 23.459], [0.566, 0.548, 18.061], [8.731, 0.34, 23.823], [8.729, 7.337, 23.834], [7.437, 9.086, 23.457], [9.8, 3.849, 20.225], [10.105, 0.338, 22.356], [6.29, 3.836, 23.882], [3.44, 5.586, 21.874], [7.439, 2.088, 23.453], [3.479, 7.336, 23.829], [4.855, 0.338, 22.358], [6.292, 0.339, 23.882], [1.04, 3.836, 23.888], [5.735, 4.009, 18.576], [7.437, 5.586, 23.459], [3.159, 0.278, 11.493], [1.316, 3.001, 14.295], [1.042, 0.338, 23.882], [1.039, 7.339, 23.892], [6.289, 7.338, 23.885], [10.303, 1.77, 14.112], [4.494, 0.376, 20.254], [1.936, 3.863, 20.072], [4.851, 3.837, 22.357], [8.691, 9.084, 21.874], [4.521, 3.891, 20.229], [7.234, 7.269, 20.321], [0.717, 2.089, 22.069], [4.852, 7.335, 22.358], [6.511, 8.963, 18.31], [3.097, 5.661, 19.743], [1.94, 0.5, 19.789], [7.201, 0.314, 19.889], [4.038, 9.485, 18.113], [6.904, 7.531, 13.664], [4.335, 2.174, 18.297], [1.187, 4.267, 12.785], [5.078, 6.346, 13.074], [5.073, 7.561, 17.787], [3.356, 1.82, 16.503], [8.136, 6.65, 16.898], [1.617, 5.581, 18.317], [4.418, 5.409, 15.442], [6.923, 5.708, 18.247], [8.926, 0.806, 15.054], [9.508, 5.488, 18.161], [1.888, 8.369, 11.071], [2.073, 8.651, 15.692], [8.969, 8.082, 18.032], [1.767, 2.368, 18.008], [2.033, 0.389, 16.451], [9.756, 10.434, 16.561], [4.769, 10.298, 13.534]]}, "structure_after_r2SCAN": {"cell_angstrom": [10.5, 10.5, 29.0], "elements": "Si Si O O Si O O Si O Si Si Si O O O O Si Si O O O O Si O O O O O Si O Si O O O O O Si O Si O Si O O O O O O O O O Si O Si Si Si Si O Si O O O O O Si Si O O O O O O Si O Hf O Hf O O O O O O O O O Hf O Hf Hf O O O O O O Hf Hf O Hf Hf O O O O O O Hf Hf O Hf Hf Hf O O Hf O Hf O O Hf O Hf O O Hf Hf O Hf O O O O O O Hf O O O O Hf O Hf O O O Ca O O O Sn Sn Sn O Ca O Sn O Ca Ca O O O O O", "tags": "01100001000110100010110101011010010101101011100000010111000111101101010122212111112121121221121211112112222111212221222222221211222111221122111111111111111111111111", "positions_angstrom": [[4.136, 7.156, 6.307], [6.063, 0.513, 13.039], [7.7, 2.949, 11.138], [8.192, 3.64, 8.626], [0.783, 10.255, 5.959], [3.46, 0.611, 8.992], [5.888, 6.121, 8.526], [4.063, 6.306, 11.681], [10.328, 5.417, 7.904], [1.398, 2.364, 6.453], [1.23, 7.497, 5.878], [3.082, 0.172, 13.122], [7.511, 2.402, 15.278], [1.045, 3.868, 6.029], [2.685, 2.816, 10.145], [9.166, 0.664, 8.824], [3.33, 0.616, 7.384], [4.938, 7.411, 8.923], [8.661, 6.385, 14.857], [4.761, 0.127, 6.845], [8.969, 5.166, 10.682], [2.123, 9.422, 13.31], [5.347, 4.935, 7.504], [2.621, 3.688, 15.301], [4.253, 4.158, 8.413], [2.664, 1.552, 13.901], [7.31, 9.97, 7.06], [1.376, 6.713, 9.792], [9.023, 6.788, 10.876], [4.71, 5.647, 6.188], [8.734, 3.695, 10.14], [0.608, 2.029, 7.834], [0.932, 1.259, 5.324], [1.052, 0.667, 10.039], [3.703, 7.352, 7.866], [4.079, 4.844, 11.008], [5.804, 9.42, 7.129], [6.467, 0.495, 11.422], [6.178, 2.43, 16.135], [8.168, 1.87, 6.679], [10.444, 1.558, 9.222], [9.794, 10.191, 6.556], [3.418, 7.504, 16.129], [5.883, 2.171, 12.969], [2.514, 6.658, 12.134], [0.265, 6.257, 5.435], [1.03, 7.616, 7.508], [5.348, 8.243, 6.061], [2.071, 10.156, 6.978], [5.714, 8.797, 8.632], [7.937, 3.423, 7.052], [10.089, 2.801, 10.169], [8.584, 0.428, 7.303], [2.596, 1.209, 10.2], [4.064, 3.664, 9.937], [1.044, 6.071, 12.526], [6.418, 3.913, 6.875], [10.377, 4.962, 6.342], [2.784, 7.264, 5.451], [4.404, 7.388, 10.473], [-0.123, 6.99, 11.858], [-0.007, 4.509, 15.418], [5.064, 1.227, 15.894], [0.256, 6.779, 8.673], [6.345, 2.141, 11.367], [7.78, 7.409, 11.589], [2.973, 2.084, 6.755], [9.421, 7.418, 9.401], [0.846, 8.879, 5.108], [0.9, 6.54, 14.08], [8.918, 4.305, 6.097], [-0.231, 6.118, 15.185], [2.997, 0.488, 23.533], [9.616, 7.486, 22.07], [5.483, 2.237, 21.77], [7.779, 5.801, 19.604], [5.48, 5.736, 21.777], [6.077, 7.296, 15.742], [7.304, 10.377, 13.897], [6.799, 3.962, 19.581], [3.873, 5.526, 17.843], [3.986, 7.55, 19.57], [0.231, 9.234, 21.777], [1.511, 7.509, 19.781], [0.229, 5.737, 21.783], [0.01, 7.433, 18.313], [0.093, 7.263, 16.258], [1.704, 2.237, 23.162], [5.194, 0.432, 18.301], [8.245, 3.985, 23.538], [8.206, 2.242, 21.574], [9.323, 7.404, 19.974], [9.291, 0.424, 19.67], [2.959, 2.243, 21.578], [6.511, 2.166, 17.749], [9.616, 3.986, 22.067], [2.588, 2.343, 19.521], [5.268, 2.64, 10.291], [0.022, 4.044, 18.313], [8.007, 2.138, 19.419], [5.481, 9.235, 21.774], [5.48, 3.884, 16.159], [9.293, 2.365, 17.886], [2.957, 9.234, 21.581], [2.994, 3.986, 23.536], [8.203, 5.735, 21.581], [1.702, 5.735, 23.166], [2.493, 9.3, 19.461], [0.87, 9.223, 18.031], [7.706, 9.076, 19.473], [1.702, 9.235, 23.165], [0.206, 0.727, 17.837], [8.245, 0.489, 23.528], [8.244, 7.486, 23.54], [6.951, 9.234, 23.162], [9.312, 3.998, 19.938], [9.619, 0.486, 22.061], [5.804, 3.985, 23.587], [2.954, 5.735, 21.58], [6.953, 2.237, 23.158], [2.994, 7.485, 23.535], [4.369, 0.487, 22.063], [5.806, 0.488, 23.588], [0.554, 3.984, 23.594], [5.267, 4.138, 18.266], [6.951, 5.735, 23.165], [3.124, 0.484, 11.509], [1.006, 3.27, 14.136], [0.556, 0.487, 23.588], [0.554, 7.488, 23.597], [5.803, 7.487, 23.59], [10.139, 1.885, 13.893], [4.054, 0.552, 19.946], [1.477, 4.013, 19.825], [4.366, 3.986, 22.062], [8.205, 9.232, 21.579], [4.062, 3.986, 19.923], [6.785, 7.466, 20.047], [0.231, 2.238, 21.774], [4.366, 7.484, 22.064], [6.123, 9.134, 18.015], [2.625, 5.787, 19.456], [1.516, 0.635, 19.536], [6.747, 0.482, 19.618], [3.657, 9.609, 17.842], [6.785, 7.572, 13.491], [3.906, 2.297, 17.916], [0.993, 4.457, 12.564], [4.937, 6.384, 13.003], [4.748, 7.66, 17.577], [3.097, 1.899, 16.02], [7.748, 6.802, 16.632], [1.122, 5.726, 18.059], [4.117, 5.617, 15.197], [6.364, 5.985, 17.981], [8.735, 0.955, 14.853], [8.988, 5.617, 17.846], [1.686, 8.549, 11.01], [1.744, 8.825, 15.597], [8.557, 8.25, 17.75], [1.307, 2.543, 17.786], [1.708, 0.56, 16.296], [9.504, 10.494, 16.309], [4.676, 10.268, 13.417]]}, "run_times": ["melt and quench of 2 cells with the learned potential PET-MAD, 64 runs (164 atoms): 2,916 to 5,098 s each on 4 vCPUs (AMD EPYC, Intel Xeon).", "r²SCAN relaxation, 128 runs (164 atoms): 119 to 1,020 s each on 16 vCPUs (AMD EPYC, Intel Xeon).", "HSE06 single point, 2 runs (164 atoms): 821 to 843 s each on 16 vCPUs (Intel Xeon)."]}